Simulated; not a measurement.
{"formula": "EuZnSi", "space_group": "P6_3/mmc", "property": "surface energy and work function", "of": {"face": "(0 0 0 1)", "termination": "half a plane of Eu, with ZnSi at 2.15 Å beneath it as cut"}, "method": {"name": "r²SCAN on a slab", "program": "dft", "known_error": "In our r²SCAN tests on four faces of Fe and Ni, work functions were 0.25 to 1.0 eV too low, and Fe's mean surface energy matched measurement; other magnets' are untested."}, "notes": ["The slab was started in the crystal's magnetic order, and no other was tried at the face.", "The surface stress is rough: in our test on one face of a metal, it went from 0.8 to 1.9 N/m with the mesh and the thickness.", "The moments are sizes, for each element's outermost atoms, however deep those lie. Each is within a sphere whose radius is about 0.4 of its atom's shortest bond, so a change in that bond at the face changes the value by that alone.", "The cut leaves half of one plane on each side, and a face that ends in a whole plane can have very different values.", "The cut breaks 19.6 Eu–Si (3.25 Å) and 19.6 Eu–Zn (3.25 Å) bonds per nm², for the two new faces together.", "The slab is bare and stoichiometric. A learned potential (PET-OMat) chose its cut and starting positions, from which r²SCAN relaxed it. A reconstruction may have been missed, and no other thickness was tried.", "The remaining notes are on the crystal's structure and ground state.", "r²SCAN puts Eu's filled 4f levels too high, which narrows the gap of a compound of divalent Eu or closes it, and its volume can be 5% too small.", "r²SCAN can choose the wrong magnetic order in a metal."], "caution": "The crystal's structure or ground state is in some doubt; see the notes after the results.", "structure": {"cell": {"a": 4.208, "c": 8.608}, "sites": [["Eu", "2a", 0, 0, 0], ["Zn", "2c", "1/3", "2/3", 0.25], ["Si", "2d", "1/3", "2/3", 0.75]], "relaxed_in": "r²SCAN", "starting_structure": "a measured one from the Crystallography Open Database", "slab": {"atoms": 24, "thickness_A": 17.2, "surface_cell": {"a": 4.21, "b": 7.29, "gamma": 90.0}}}, "values": {"surface_energy_J_per_m2": 1.15, "work_function_eV": 1.98, "tensile_surface_stress_averaged_over_directions_N_per_m": -0.4, "outer_atoms_move_out_from_slab_middle_A": {"Eu": -0.29}, "moment_within_spheres_of_topmost_atoms_μB": {"Eu": 6.9}, "their_moment_within_spheres_in_the_crystal_μB": {"Eu": 6.8}}, "ground_state": {"method": "r²SCAN", "program": "dft", "energy_above_hull_meV_per_atom": 0, "magnetic_order": "ferromagnetic"}, "notes_on_the_results": {"notes": ["Another cut of this face gives 1.21 J/m², as the mean of its two sides.", "The remaining notes are on the crystal's structure and ground state.", "Learned potentials relaxed some other structures of this formula and put them higher, and DFT didn't calculate them, so one may still be lower."]}, "run_times": {"this_property": ["The learned potential PET-OMat, first guess at the structure, which DFT may not use (6 atoms): 11 s on 4 vCPUs (AMD EPYC).", "The learned potential PET-OMat, screening and relaxations of candidate slabs, 3 runs (at most 96 atoms): from 25 s (1 face) to 3.5 min (13 faces) on 16 vCPUs, summing to 4.6 min.", "r²SCAN relaxation in a fixed cell, 5 runs (spin-polarised, cell with vacuum): from 36 s (12 atoms, 81 k-points, 4 steps) to 2.0 min (24 atoms, 36 k-points, 5 steps) on 16 vCPUs, summing to 6.5 min.", "r²SCAN single point (24 atoms, 65 k-points, spin-polarised, cell with vacuum): 5 s on one H100 GPU.", "r²SCAN single point, 5 runs (spin-polarised): from 32 s (6 atoms, 1,352 k-points) to 5.5 min (24 atoms, 104 k-points, cell with vacuum) on 4 vCPUs, summing to 12 min.", "r²SCAN single point, 3 runs (spin-polarised, cell with vacuum): from 17 s (12 atoms, 169 k-points) to 2.3 min (18 atoms, 91 k-points) on 16 vCPUs, summing to 3.2 min.", "Together these used 4.6 vCPU-hours and 5 s of an H100.", "These runs were for 5 cuts of its faces together."]}}